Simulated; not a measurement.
{"formula": "CsRb4K3F8", "space_group": "R-3m", "property": "orbital make-up of the electronic states", "method": {"name": "r²SCAN, with Löwdin's projections of the states", "program": "our DFT code", "known_error": "In our tests on 61 crystals, our DFT code and VASP agreed within 0.05 eV on a centre and 1 point on a share nine times in ten, but another choice of orbitals often changes a share by 10 to 60% of itself, and typically moves a centre by 0.1 eV, or by 0.3 for an early metal's d and 0.7 for a metal's p."}, "notes": ["Our DFT code projects the states on free atoms' orbitals, made orthogonal by Löwdin's method, and our own script averages over energy, so counts and shares are approximate.", "A shell's centre is the mean energy of the middle 80% of its filled states, over all its element's atoms, and its marks are the means around their 10% and 90% points. Its count includes its share of the bonds, so a formally empty shell has one too.", "What a shell has below the lowest energy that is counted, as in the 2s bands of N, O and F, is left out, so its count can be short.", "Energies are from the valence-band top, and states are counted down to −12 eV, or −17 for Cs 5p, Rb 4p and K 3p. A shell may have gaps between its marks, so its centre is a mean and needn't be a level. Weight in a distant band can pull a mark far out, and the centre too.", "The shares of the highest filled and the lowest empty state are means over any states that are degenerate with them. Those within 0.3 eV can differ, since a flatter band nearby can outweigh that state.", "The empty d shell of Cs isn't projected on, so the other atoms' shares take in part of that weight.", "These states are calculated without spin–orbit coupling, which would split Cs 5p and Rb 4p.", "The remaining notes are on the crystal's structure and ground state.", "The gap of a halide in r²SCAN is typically 25 to 35% too narrow, by our tests."], "caution": "Some of these results are doubtful; see the notes after them.", "values": {"filled_shells": {"Cs 5p": {"electrons_per_atom": 5.9, "centre_eV": -5.04, "lower_mark_eV": -5.1, "upper_mark_eV": -3.7}, "Rb 4p": {"electrons_per_atom": 6.0, "centre_eV": -7.69, "lower_mark_eV": -8.0, "upper_mark_eV": -7.1}, "K 3p": {"electrons_per_atom": 6.0, "centre_eV": -10.31, "lower_mark_eV": -10.4, "upper_mark_eV": -10.2}, "F 2p": {"electrons_per_atom": 5.8, "centre_eV": -0.59, "lower_mark_eV": -0.9, "upper_mark_eV": -0.3}}, "shares_within_0.3_eV_of_the_valence_band_top_percent": {"F 2p": 91, "the rest": 9}, "shares_within_0.3_eV_of_the_conduction_band_bottom_percent": {"F 2p": 1, "the rest": 99}, "shares_of_the_highest_filled_state_percent": {"F 2p": 91, "the rest": 9}, "shares_of_the_lowest_empty_state_percent": {"the rest": 100}}, "structure": {"cell": {"a": 7.891, "c": 19.332}, "sites": [["Cs", "3a", 0, 0, 0], ["Rb", "3b", 0, 0, 0.5], ["Rb", "9d", 0.5, 0, 0.5], ["K", "9e", 0.5, 0, 0], ["F", "6c", 0, 0, 0.2542], ["F", "18h", 0.1594, 0.8406, 0.5848]], "relaxed_in": "r²SCAN", "starting_structure": "a calculated one from the Alexandria database"}, "ground_state": {"method": "r²SCAN", "program": "our DFT code", "energy_above_hull_meV_per_atom": 19, "magnetic_order": "none"}, "notes_on_the_results": {"notes": ["The highest energy at which Cs 5p holds most of the states is −4.98 eV, and the next band begins 3.90 eV above that. The highest energy at which Rb 4p holds most of the states is −7.03 eV, and the next band begins 1.85 eV above that. The highest energy at which K 3p holds most of the states is −10.18 eV, and the next band begins 1.95 eV above that.", "The rest of the states lies in shells that aren't named, such as most elements' outer s, or in no orbital, as between the atoms. At the conduction-band bottom it is so large that the named shells are a poor description. Most metals' empty p shells aren't projected on, so their neighbours' counts and shares take in part of that weight."]}, "run_times": {"this_property": ["Our DFT code, r²SCAN single point with density of states (16 atoms, 4×4×4 k-mesh, 9×9×9 k-mesh for the density of states): 25 s on 16 vCPUs (Intel Xeon)."]}}